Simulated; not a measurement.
{"formula": "Li4AlOsO6", "space_group": "C2", "property": "effective masses", "method": {"name": "r²SCAN without spin–orbit coupling or phonons, as the bare bands' conductivity masses, averaged over each edge's carriers at 300 K", "program": "The DFT code and BoltzTraP2 26.3.1"}, "notes": ["A carrier's mass is the harmonic mean over directions.", "The distance to the next band is the least at one k-point, among the states within 0.1 eV of the edge.", "The masses are averaged over magnetic domains.", "Spin–orbit coupling on its heavy atoms can change the masses markedly.", "The moments are held in their order, which a real crystal may have lost at 300 K. Another order, even of nearly the same energy, can halve or double a heavy mass.", "The remaining notes are on the crystal's structure and ground state.", "A non-collinear magnetic order, of which none was calculated, may be lower.", "With spin–orbit coupling a gap in r²SCAN is usually too narrow, so it needn't be nearer the real one than the gap without.", "The magnetic orders were compared without spin–orbit coupling, which is strong on Os, and can change which is lowest.", "r²SCAN can choose the wrong magnetic order, or give one to a crystal that really has none."], "caution": "Some of these results are doubtful; see the notes after them.", "values": {"electron_mass_mₑ": 8.9, "electron_masses_by_direction_mₑ": {"along b": 4.3, "at 4° from a": 13, "at 4° from the normal to the ab plane": 40}, "electron_density_of_states_mass_mₑ": 17, "effective_density_of_conduction_states_at_300_K_per_cm3": 1.8e+21, "distance_to_the_next_conduction_band_of_its_spin_eV": 0.03, "hole_mass_mₑ": 5.1, "hole_masses_by_direction_mₑ": {"along b": 3.2, "at 19° from c": 6.0, "at 19° from the normal to the bc plane": 8.9}, "hole_density_of_states_mass_mₑ": 5.3, "effective_density_of_valence_states_at_300_K_per_cm3": 3e+20, "distance_to_the_next_valence_band_of_its_spin_eV": 0.13}, "structure": {"cell": {"a": 5.018, "b": 8.679, "c": 5.044, "beta": 109.59}, "sites": [["Li", "2a", 0, 0, 0], ["Li", "2a", 0, 0.3189, 0], ["Li", "2a", 0, 0.6651, 0], ["Li", "2b", 0, 0.1599, 0.5], ["Al", "2b", 0, 0.8273, 0.5], ["Os", "2b", 0, 0.493, 0.5], ["O", "4c", 0.221, 0.6644, 0.7283], ["O", "4c", 0.2406, 0.8356, 0.2751], ["O", "4c", 0.2476, 0.9806, 0.7255]], "relaxed_in": "r²SCAN", "starting_structure": "a calculated one from the Open Quantum Materials Database"}, "ground_state": {"method": "r²SCAN", "program": "dft", "energy_above_hull_meV_per_atom": 1, "magnetic_order": "antiferromagnetic"}, "notes_on_the_results": {"notes": ["The gap of these bands, 1.53 eV, is well under HSE06's, 2.81, so their edges may be other states than the real ones, or have other shapes.", "The magnetic cell is twice as large as the crystal's primitive cell. That folds the bands, so the next band can be the same one, brought from another wavevector.", "The remaining notes are on the crystal's structure and ground state.", "Without a U, the gap in r²SCAN of a compound with moments on an open d shell can be several times too narrow."], "on_the_method": {"known_error": "We have no test on magnets or on bands as narrow as its electrons' and holes', whose masses depend strongly on the functional, and whose real carriers often hop as small polarons."}}, "run_times": {"this_property": ["r²SCAN single point with band energies, 4 runs (24 atoms, 256 k-points, spin-polarised): from 55 s (bands at 132 k-points) to 2.0 min (bands at 320 k-points) on 16 vCPUs (Intel Xeon), summing to 6.0 min.", "BoltzTraP2, band interpolation and Boltzmann transport (24 atoms, 12 bands, 399 irreducible k-points): 5 s on 4 vCPUs (AMD EPYC).", "Together these used 97 vCPU-minutes."]}}